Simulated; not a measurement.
{"formula": "Rb2SrInSb2", "space_group": "Ibam", "property": "Bader charges", "method": {"name": "r²SCAN+rVV10, with Bader's analysis of the density", "program": "our DFT code", "known_error": "In our tests on over 100 crystals, our DFT code's and VASP's mean charges of an element differed by 0.01 e in the median, and by about 0.3 e at most, in perchlorates, where our DFT code's match a calculation with all the electrons."}, "notes": ["A Bader charge is not an oxidation state: in a salt it's usually smaller, and in an alloy it also counts how the atoms share the space.", "Our own script averages the atoms' charges, and gives any maximum of the density on a bond between two like atoms of a non-metal or metalloid to those atoms.", "Electrons between the atoms, as in an electride, count as an atom's unless the density has a maximum there.", "The values leave out spin–orbit coupling."], "structure": {"cell": {"a": 7.384, "b": 17.042, "c": 7.652}, "sites": [["Rb", "8j", 0.2329, 0.3211, 0], ["Sr", "4a", 0, 0, 0.25], ["In", "4b", 0.5, 0, 0.25], ["Sb", "8j", 0.2323, 0.6034, 0]], "relaxed_in": "r²SCAN+rVV10", "starting_structure": "a calculated one from the Alexandria database"}, "values": {"mean_charges_e": {"Rb": 0.72, "Sr": 1.3, "In": 0.18, "Sb": -1.47}, "mean_basin_volumes_Å3": {"Rb": 34.2, "Sr": 22.7, "In": 30.3, "Sb": 59.6}}, "ground_state": {"method": "r²SCAN+rVV10", "program": "our DFT code", "energy_above_hull_meV_per_atom": 90, "magnetic_order": "none"}, "run_times": {"this_property": ["Our DFT code, r²SCAN+rVV10 single point with Bader charges (12 atoms, 200 k-points): 15 s on 16 vCPUs (AMD EPYC)."]}}